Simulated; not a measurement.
{"molecule": "SnF4(OMe2)", "what": "The cross section and rate for the ionisation of (dimethyl ether)tetrafluorotin by electrons, with its polarisability, in the gas", "formula": "C2H6F4OSn", "ligands": {"OMe2": "dimethyl ether"}, "about": "Each species is calculated as one molecule in vacuum, in its lowest form found. Molecules are chosen to fill series, and some have never been made.", "series": ["The ions of MF4(OMe2), in the gas", "The ions of SnF4L (L neutral), in the gas"], "method": {"structure": "The lowest form found of the neutral, a singlet, from starts that the learned potential OrbMol-v2 proposed. It was relaxed in ωB97X-D3(BJ), in PySCF.", "cross_section": "The binary-encounter-Bethe (BEB) model of Kim and Rudd (Phys. Rev. A 50, 3954), a formula with no fitted constant, on the binding and kinetic energies of Hartree–Fock orbitals from PySCF 2.15.1. Those are in def2-TZVP. The level with the largest share (97%) of the orbital that ωB97X-D3(BJ)'s ion lacks is moved to ωB97M-V's vertical ionisation energy, as is any that lies above that, and the others keep Hartree–Fock's energies, which are often too deep. The rates depend strongly on those levels, so they're rougher than the peak. It's the total over all the ions that a collision gives, but leaves out excitation followed by autoionisation. Orbitals of like energies are listed together. Atoms beyond Ne have that basis uncontracted, and SBKJC core potentials, after Huo and Kim (Chem. Phys. Lett. 319, 576). Ionisation from those cores is left out.", "on_G₀W₀'s_levels": "The same sum, on ωB97X-D3(BJ)'s orbitals in that basis, with their binding energies from PySCF's G₀W₀ (density-fitted, by analytic continuation), and with no level moved. Each estimates a band of the photoelectron spectrum, without spin–orbit coupling, though beyond about 20 eV a real band often breaks up into satellites. Levels that DFT puts deeper than 40 eV only keep DFT's energies, and are marked so. A level's make-up is Löwdin's, in the free atoms' orbitals.", "dipole_and_polarisability": "ωB97M-V without its VV10 term, in PySCF, with all electrons in x2c-TZVPPall and diffuse functions. The polarisability is the electronic part alone, from the dipole in small static fields."}, "checks_against_measurements": ["On 13 measured peak cross sections of main-group molecules (etchants, CO2 and halides of Si, Ga, Ge and Sn), BEB on Hartree–Fock's levels is off by a mean of 1.54 Å² (20.6%), and it misses the limits that were set beforehand (20% in values, 50% in their differences, and 85% of those with the right sign). Its mean signed error is -9.8%, and its largest is 3.71 Å². Its differences between related molecules are 38% off, and 10 of the 11 that are clearly not zero have the right sign. On those 13, BEB on G₀W₀'s levels is off by 22.7%, and misses the limits too. On 7 more (alcohols, oxides of nitrogen and C2H2), which are too few to judge, the two are off by 12.5% and 20.6%, or 16.1% and 19.5% with a rough value for SiMe4.", "The rates, and the cross sections away from the peak, aren't checked.", "On 240 measured photoelectron bands up to 20 eV, of 50 small closed-shell molecules with no metal (matched in order), G₀W₀ is off by a mean of 0.24 eV (1.6%) and at most 1.0 eV, which passes the limit of 3% that was set beforehand. On 58 measured first bands of closed shells, many with heavy atoms, G₀W₀ is off by a mean of 0.15 eV (1.3%) and at most 0.5 eV, which passes the limit of 3% that was set beforehand. Radicals' aren't checked.", "On 16 measured polarisabilities (of hydrides, halides, three metallocenes and OsO4), ωB97M-V is off by a mean of 0.31 Å³ (3.6%), which passes the limit of 6% that was set beforehand, as do its trends. It had no case like this one, so this counts as unchecked."], "vertical_ionisation_energy_eV": {"ωB97M-V": 12.01, "PBE0-D3(BJ)": 11.79, "r²SCAN-D4": 11.41, "B2GP-PLYP-D3(BJ)": 12.15}, "Hartree–Fock_orbitals_[binding_eV,kinetic_eV,electrons]": [[13.9, 52.3, 2, "moved to the ionisation energy"], [15.3, 50.4, 2], [15.7, 40.0, 2], [16.4, 38.7, 2], [16.4, 80.8, 6], [17.1, 81.4, 8], [17.4, 73.7, 4], [18.2, 73.1, 4], [19.2, 45.1, 2], [19.7, 49.7, 2], [19.8, 44.7, 2], [21.1, 50.5, 2], [25.6, 41.9, 2], [27.9, 40.8, 2], [39.6, 69.7, 2], [41.7, 105.0, 6], [42.4, 100.3, 2], [308.1, 436.0, 4], [562.1, 794.4, 2], [714.8, 1013.4, 8]], "BEB_cross_section_Å²": {"15 eV": 0.192, "20 eV": 1.64, "30 eV": 5.77, "50 eV": 10.2, "70 eV": 12.0, "100 eV": 12.7, "200 eV": 11.3, "500 eV": 7.24, "1000 eV": 4.55}, "its_peak": {"eV": 104, "Å²": 12.7}, "BEB_rate_coefficient_for_Maxwellian_electrons_m³_per_s": {"kT = 2 eV": {"value": 4.1e-17, "with_the_methods'_highest_and_lowest_ionisation_energies": [3.9e-17, 5.2e-17]}, "kT = 3 eV": {"value": 6e-16, "with_the_methods'_highest_and_lowest_ionisation_energies": [5.9e-16, 6.8e-16]}, "kT = 5 eV": {"value": 6.7e-15, "with_the_methods'_highest_and_lowest_ionisation_energies": [6.7e-15, 7.1e-15]}, "kT = 10 eV": {"value": 5.4e-14, "with_the_methods'_highest_and_lowest_ionisation_energies": [5.4e-14, 5.5e-14]}}, "on_G₀W₀'s_levels": {"G₀W₀_levels_[binding_eV,kinetic_eV,electrons,make-up]": [[12.6, 57.7, 2, "60% O 2p, 21% H 1s"], [14.2, 70.7, 2, "56% F 2p"], [14.2, 85.2, 4, "96% F 2p"], [14.5, 78.5, 2, "74% F 2p"], [14.6, 67.9, 2, "67% F 2p"], [14.9, 82.4, 8, "96% F 2p"], [15.5, 49.2, 2, "36% C 2p, 33% F 2p"], [15.6, 63.3, 2, "65% F 2p"], [15.8, 35.2, 2, "53% C 2p, 32% H 1s"], [16.3, 71.7, 4, "84% F 2p"], [18.0, 45.1, 2, "39% C 2p, 36% O 2p"], [18.0, 52.5, 2, "46% F 2p"], [18.1, 36.6, 2, "43% C 2p, 32% O 2p"], [19.2, 46.6, 2, "27% F 2p, 26% O 2p"], [23.1, 43.1, 2, "34% C 2s, 34% H 1s"], [25.1, 42.6, 2, "46% C 2s, 27% H 1s"], [34.2, 80.5, 2, "47% O 2s, 27% F 2s"], [35.1, 97.1, 2, "70% F 2s"], [36.1, 103.2, 6, "89% F 2s"], [282.0, 435.6, 4, "99% C 1s", "DFT's"], [525.6, 793.8, 2, "100% O 1s", "DFT's"], [673.1, 1012.9, 8, "100% F 1s", "DFT's"]], "BEB_cross_section_Å²": {"15 eV": 0.242, "20 eV": 2.72, "30 eV": 7.49, "50 eV": 12.4, "70 eV": 14.2, "100 eV": 14.8, "200 eV": 12.9, "500 eV": 8.22, "1000 eV": 5.15}, "its_peak": {"eV": 98, "Å²": 14.8}, "BEB_rate_coefficient_for_Maxwellian_electrons_m³_per_s": {"kT = 2 eV": 6.1e-17, "kT = 3 eV": 9.2e-16, "kT = 5 eV": 9.6e-15, "kT = 10 eV": 7.1e-14}, "agreement": "Its first level, at 12.56 eV, is 5% above ωB97M-V's vertical ionisation energy. Its peak is 17% above that on Hartree–Fock's levels, and its rate at kT = 3 eV is 53% above theirs."}, "in_ωB97M-V": {"dipole_moment_D": 6.3, "mean_polarisability_Å³": 9.64}, "atoms_in_ωB97X-D3(BJ)_Å": "Sn 0.000 0.000 0.000; F 0.330 -0.842 1.676; F 1.204 -0.408 -1.412; F -0.903 1.671 0.030; F -1.458 -1.073 -0.569; C 2.984 0.606 0.770; O 1.709 1.268 0.679; C 1.453 2.120 1.811; H 3.110 0.023 -0.149; H 3.002 -0.053 1.652; H 3.773 1.370 0.844; H 1.411 1.517 2.732; H 0.493 2.616 1.631; H 2.258 2.868 1.878", "run_times": ["ωB97X-D3(BJ) relaxations of a neutral species, with its vibrations, and its single points in four functionals and with spin–orbit coupling, and its ions at that structure, its Hartree–Fock orbitals and its dipole in small fields, in PySCF (14 atoms): 641 s on 8 vCPUs (AMD EPYC).", "ωB97X-D3(BJ) single points of a neutral and its cation, with the neutral's Hartree–Fock orbitals and G0W0 levels, in PySCF (14 atoms): 243 s on 8 vCPUs (AMD EPYC)."]}